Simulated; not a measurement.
{"formula": "Be", "space_group": "P6_3/mmc", "property": "electric field gradients and quadrupole couplings", "method": {"name": "r²SCAN", "program": "dft", "known_error": "In our tests on 74 crystals, 83 quadrupole couplings of various elements lay typically 10% from the measured ones, and within 25% four times in five, though small ones can be far off."}, "notes": ["The gradients are for atoms at rest. Vzz is the tensor's principal value of largest size. A coupling is the size of eQVzz/h, for the isotope's tabulated quadrupole moment Q (Stone, IAEA, INDC(NDS)-0833, 2021)."], "caution": "The crystal's structure or ground state is in some doubt; see the notes after the results.", "structure": {"cell": {"a": 2.261, "c": 3.571}, "sites": [["Be", "2c", "1/3", "2/3", 0.25]], "relaxed_in": "r²SCAN", "starting_structure": "a measured one from the Crystallography Open Database"}, "values": {"sites": {"Be": {"Vzz_1e21_V_per_m2": -0.03}}}, "measured": ["The measured quadrupole coupling of its Be atoms is 0.0564 MHz, for ⁹Be, at 295 K, by nuclear magnetic resonance, on a polycrystal (quoted by Vianden, in a table of electric field gradients in metals)."], "ground_state": {"method": "r²SCAN", "program": "dft", "energy_above_hull_meV_per_atom": 0, "magnetic_order": "none"}, "notes_on_the_results": {"notes": ["At Be the asymmetry comes out as 0.00, with Vzz along c, and 9Be's coupling and highest NQR line as 0.035 and 0.017 MHz. Only Vzz is given as a value, and it shows only that the gradient is near zero, since in a metal so small a one may be mostly the k-mesh's noise.", "The remaining notes are on the crystal's structure and ground state.", "Learned potentials relaxed some other structures of this formula and put them higher, and DFT didn't calculate them, so one may still be lower."]}, "run_times": {"this_property": ["r²SCAN single point with electric field gradients, 2 runs (2 atoms): 4 s (29,808 k-points) and 8 s (74,431 k-points) on 4 vCPUs (AMD EPYC)."]}}